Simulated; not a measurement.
{"formula": "Mn2Se3S", "space_group": "P-3m1", "property": "plasma frequency and Fermi velocity", "method": {"name": "r²SCAN+rVV10", "program": "The DFT code and BoltzTraP2 26.3.1", "known_error": "In our tests on 28 metals, its plasma frequencies missed the measured ones by 13% in the median and were mostly too high, most of all in the magnets Fe and FeSn, at 1.7 and 2.6 times the measured."}, "notes": ["BoltzTraP2 interpolated the bands from 287 irreducible k-points. The sums over the Fermi surface are at 300 K, without spin–orbit coupling. The plasma frequency is Drude's, unscreened. All electrons are taken to have one mean free path λ, which isn't calculated. Correlations that make electrons heavier are left out.", "These are the figures of the magnetic order that is given, and can change much with that order.", "The remaining notes are on the crystal's structure and ground state.", "Without a U, r²SCAN+rVV10 can turn an insulating sulfide or selenide with moments into a metal, as r²SCAN did GaV₄S₈ in our tests, though most such metals had no gap in HSE06 either.", "r²SCAN+rVV10 can give a metal moments that are too large, or that the real one lacks, and can choose the wrong order.", "r²SCAN's large moments on Mn made several metals' volumes over 5% too large in our tests."], "values": {"plasma_frequency_eV": 2.04, "rms_fermi_velocity_1e5_m_per_s": 3.61, "resistivity_times_mean_free_path_1e-16_ohm_m2": 45.5, "lowest_plasma_frequency_eV": 2.02, "highest_plasma_frequency_eV": 2.05, "resistivity_times_mean_free_path_along_best_axis_1e-16_ohm_m2": 44.2, "resistivity_times_mean_free_path_along_worst_axis_1e-16_ohm_m2": 46.2, "spin_polarisation_of_current_percent": 84}, "structure": {"cell": {"a": 7.032, "c": 5.668}, "sites": [["Mn", "1a", 0, 0, 0], ["Mn", "3e", 0.5, 0, 0], ["Se", "6i", 0.1656, 0.8344, 0.2509], ["S", "2d", "1/3", "2/3", 0.7878]], "relaxed_in": "r²SCAN+rVV10", "starting_structure": "a calculated one from the Alexandria database"}, "ground_state": {"method": "r²SCAN+rVV10", "program": "dft", "energy_above_hull_meV_per_atom": 5, "magnetic_order": "ferromagnetic"}, "notes_on_the_results": {"notes": ["The plasma frequency is 2.05 eV in the ab plane and 2.02 along c, with a root mean square of 2.04.", "The resistivity times λ is 46.2 × 10⁻¹⁶ Ω m² in the ab plane and 44.2 along c, with a harmonic mean of 45.5.", "The mean plasma frequency is 1.96 eV for the majority spin and 0.58 eV for the minority spin, which add in squares. In these sums the two spins have 0.23 and 0.02 states per eV and atom, with root-mean-square velocities of 3.62 and 3.56 × 10⁵ m/s. With one relaxation time, the current's spin polarisation is 84%, in favour of the majority spin."]}, "run_times": {"this_property": ["r²SCAN+rVV10 single point with band energies, 5 runs (12 atoms, 480 k-points, spin-polarised): from 27 s (bands at 51 k-points) to 53 s (bands at 320 k-points) on 16 vCPUs (AMD EPYC), summing to 3.3 min.", "BoltzTraP2, band interpolation and Boltzmann transport, 3 runs (12 atoms): from 4 s (11 bands, 51 irreducible k-points) to 4 s (12 bands, 287 irreducible k-points) on 4 vCPUs (AMD EPYC), summing to 12 s.", "Together these used 53 vCPU-minutes."]}}